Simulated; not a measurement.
{"formula": "SiS2", "space_group": "P2_1/c", "property": "point defect", "of": {"defect": "B on Si's site"}, "method": {"name": "DD-RSH-CAM supercell at one k-point, with the atoms held where r²SCAN+rVV10 left them after a search in PBEsol, and corrected for its size", "program": "VASP 6.6.1, with our DFT code for the band gap and the permittivities, and pydefect 0.10.1 for the correction", "known_error": "Four deep acceptors' levels were 0.4 to 1.2 eV deeper than measured."}, "notes": ["Charges from +1 to −1 were calculated, in a supercell of 48 atoms whose images lie 10.8 Å apart. There, at one mean-value k-point, away from Γ, VASP relaxed seven defect structures with PBEsol, and then, with r²SCAN+rVV10, the best at each charge that the defect held. A relaxation stops, often at its first step in the second functional, once it is predicted to gain under 4 meV more in the first or 8 meV in the second, and that gain is counted. One that runs out of steps may have up to 50 meV left. The size correction (after Kumagai and Oba) uses a static permittivity of 4.1 to 6.7 by axis.", "VASP then ran DD-RSH-CAM on four of the defect's structures and on the perfect cell, with the atoms held. Those are the states that were stable in r²SCAN or might become so, and the hybrid hasn't tested any other charge. The valence-band top is the perfect cell's highest level, moved by r²SCAN's step from its k-point to the true top, and the gap of 5.0 eV is DD-RSH-CAM's by our DFT code. DD-RSH-CAM's share of exact exchange falls from 100% at short range to 23% at long range, which is the inverse of the crystal's electronic permittivity, and is half way between at 0.4 Å.", "This B has no valence electron left to give once the defect's charge is −1, so at +1 the further holes are on the host's atoms, some of which may have formed a new bond. Only the nearest neighbours are listed, so longer bonds may be left out.", "The remaining notes are on the crystal's structure and ground state.", "The gap in r²SCAN+rVV10 is typically 20 to 30% too narrow, by our tests."], "caution": "Some of these results are doubtful; see the notes after them.", "values": {"host_band_gap_eV": 4.95, "stable_charges": [1, 0, -1], "transition_levels": [{"charges": "+1/0", "above_valence_band_eV": 1.38, "below_conduction_band_eV": 3.58}, {"charges": "0/-1", "above_valence_band_eV": 1.54, "below_conduction_band_eV": 3.41}]}, "structure": {"cell": {"a": 6.192, "b": 7.814, "c": 5.843, "beta": 103.78}, "sites": [["Si", "4e", 0.1223, 0.1352, 0.1171], ["S", "4e", 0.2286, 0.6065, 0.5115], ["S", "4e", 0.2521, 0.1412, 0.4903]], "relaxed_in": "r²SCAN+rVV10", "starting_structure": "a calculated one from the Materials Project"}, "ground_state": {"method": "r²SCAN+rVV10", "program": "our DFT code", "energy_above_hull_meV_per_atom": 0, "magnetic_order": "none"}, "notes_on_the_results": {"notes": ["As the Fermi level rises through the gap, the defect's charge goes from +1 to 0, then −1. (+1/0) lies 1.38 eV above the valence-band top and 3.58 eV below the conduction-band bottom. (0/−1) lies 1.54 eV above the valence-band top and 3.41 eV below the conduction-band bottom.", "Counting from the valence-band top, the study from r²SCAN+rVV10's energies, in HSE06's gap of 4.1 eV, has (+1/0) unsettled at 0.34 eV; (0/−1) at 1.48 eV. That puts (0/−1) 2.60 eV below HSE06's conduction-band bottom. That study's energy at a charge of 0 isn't plain r²SCAN's, whose self-interaction tends to spread a carrier. The trapped hole's energy is taken from its orbital, as calculated in the same structure without that carrier.", "At a charge of −1, it has 4 S at 1.94 Å, where Si had 4 S at 2.14 Å. At a charge of 0, with one unpaired electron and 86% of the atoms' spin on two S, it has 4 S at 1.91 to 1.96 Å, where Si had 4 S at 2.14 Å. At a charge of +1, it has 4 S at 1.83 to 2.00 Å, where Si had 4 S at 2.14 Å, and lies 0.5 Å off the site, and 2 S atoms have moved 0.7 to 0.9 Å towards the defect's site.", "With self-interaction taken out, the study in r²SCAN traps a hole 1.48 eV from the valence-band top, at a charge of 0. Methods can differ by half an eV or more on such a carrier, even on one structure.", "The charge 0 is stable by only 0.08 eV, which is within this method's error, so it may not be stable at all."]}, "run_times": {"this_property": ["Our DFT code, r²SCAN DFPT permittivity and Born charges with their ground state (12 atoms, 36 k-points, further k-points of its own for the field's response): 23 s on 4 vCPUs (AMD EPYC 9R45).", "Our DFT code, RPA@r²SCAN dielectric matrix at one q-point with its ground state (12 atoms, 3 k-points, 1,146 empty bands, 150 eV screening cutoff): 27 s on 16 vCPUs (Intel Xeon).", "Our DFT code, DD-RSH-CAM single point (12 atoms, 20 k-points): 23 s on 16 vCPUs (AMD EPYC).", "Our DFT code, DD-RSH-CAM's screened stand-in single point with band energies (12 atoms, 20 k-points, bands at 5 k-points): 2.2 min on 16 vCPUs (Intel Xeon).", "Our DFT code, r²SCAN single point, 2 runs (12 atoms): 7 s (36 k-points) and 8 s (150 k-points) on 4 vCPUs.", "Our DFT code, r²SCAN single point with band energies, 3 runs (12 atoms): from 8 s (36 k-points, bands at 20 k-points) to 20 s (36 k-points, bands at 109 k-points) on 4 vCPUs (Intel Xeon), summing to 38 s.", "Our DFT code, HSE06 single point with band energies (12 atoms, 20 k-points, bands at 5 k-points): 48 s on 16 vCPUs (AMD EPYC).", "Our DFT code, r²SCAN DFPT Γ-point phonons, permittivity and Born charges with their ground state (12 atoms, 36 k-points, further k-points of its own for the field's response): 50 s on 4 vCPUs (Intel Xeon 6975P-C).", "pydefect, finite-size charge corrections, 16 runs: 2 to 3 s each on 4 vCPUs, summing to 37 s.", "Its runs, timed or not, include those on the perfect crystal, and the semilocal search for the defect's structures."]}}